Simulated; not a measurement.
{"formula": "LaScO3", "space_group": "Pnma", "property": "point defect", "of": {"defect": "N on O's site", "site": ["O", "8d", 0.2042, 0.5522, 0.7043]}, "method": {"name": "HSE06 supercell at one k-point, with the atoms held where r²SCAN left them after a search in PBEsol, and corrected for its size", "program": "VASP 6.6.1, with our DFT code for the band gap and the permittivities, and pydefect 0.10.1 for the correction", "known_error": "Only two deep acceptors' levels were checked, which were 0.06 and 0.13 eV deeper than measured."}, "notes": ["The remaining notes are on the crystal's structure and ground state.", "The gap in r²SCAN is typically 20 to 30% too narrow, by our tests."], "caution": "Some of these results are doubtful; see the notes after them.", "structure": {"cell": {"a": 5.796, "b": 8.097, "c": 5.678}, "sites": [["La", "4c", 0.0438, 0.25, 0.4891], ["Sc", "4a", 0, 0, 0], ["O", "4c", 0.4679, 0.25, 0.598], ["O", "8d", 0.2042, 0.5522, 0.7043]], "relaxed_in": "r²SCAN", "starting_structure": "a measured one from the Crystallography Open Database"}, "values": {"host_band_gap_eV": 5.85, "stable_charges": null, "transition_levels": [{"charges": "+3/+2", "above_valence_band_eV": 1.12, "below_conduction_band_eV": 4.73}, {"charges": "+2/0", "above_valence_band_eV": null, "below_conduction_band_eV": null}, {"charges": "0/-1", "above_valence_band_eV": 2.12, "below_conduction_band_eV": 3.72}]}, "ground_state": {"method": "r²SCAN", "program": "our DFT code", "energy_above_hull_meV_per_atom": 0, "magnetic_order": "none"}, "notes_on_the_results": {"notes": ["Charges from +3 to −1 were calculated, in a supercell of 80 atoms whose images lie 11.4 Å apart. There, at one mean-value k-point, away from Γ, VASP relaxed 18 defect structures with PBEsol, and then, with r²SCAN, the best at each charge that the defect held. A relaxation stops, often at its first step in the second functional, once it is predicted to gain under 4 meV more in the first or 8 meV in the second, and that gain is counted. One that runs out of steps may have up to 50 meV left. The size correction (after Kumagai and Oba) uses a static permittivity of 29 to 31 by axis. Of two sites it is on the one that is lowest at a charge of −1, by 0.05 eV in PBEsol. Its other charges were started only there, and on another site its levels may differ.", "VASP then ran HSE06 on five of the defect's structures and on the perfect cell, with the atoms held. Those are the states that were stable in r²SCAN or might become so, and the hybrid hasn't tested any other charge. The valence-band top is the perfect cell's highest level, moved by r²SCAN's step from its k-point to the true top, and the gap of 5.8 eV is HSE06's by our DFT code.", "The study in r²SCAN has these doubts. The closed shell at a charge of +1 came out unstable beside a stable open one, from whose structure it wasn't started. So a lower form or spin of it may have been missed, and its energy and levels aren't settled. The hybrid ran only on its structures, so a level beside a charge of +1 isn't settled here either.", "As the Fermi level rises through the gap, the defect's charge seems to go from +3 to +2, then 0, then −1. (+3/+2) lies 1.12 eV above the valence-band top and 4.73 eV below the conduction-band bottom. (+2/0) isn't settled, and came out 1.44 eV above the valence-band top and 4.40 eV below the conduction-band bottom. It takes more than one electron at once (negative U), and there the charge +1 lies 0.23 eV higher. (0/−1) lies 2.12 eV above the valence-band top and 3.72 eV below the conduction-band bottom.", "Counting from the valence-band top, the study from r²SCAN's energies, in the same gap, has (+3/+2) at 1.00 eV; (+2/0) at 1.33 eV; (0/−1) at 2.11 eV. Not all of that study's levels are settled.", "At a charge of −1, it has 2 Sc at 2.07 Å and 3 La at 2.37 to 2.78 Å, where O had 2 Sc at 2.10 Å and 3 La at 2.42 to 2.89 Å. At a charge of 0, with one unpaired electron and 73% of the atoms' spin on one N, it has 2 Sc at 2.18 Å and 3 La at 2.44 to 2.84 Å, where O had 2 Sc at 2.10 Å and 3 La at 2.42 to 2.89 Å. At a charge of +2, with one unpaired electron and 64% of the atoms' spin on one N, it has 1 O at 1.40 Å, 1 Sc at 2.18 Å and 2 La at 2.55 to 2.60 Å, where O had 2 Sc at 2.10 Å and 3 La at 2.42 to 2.89 Å (of which 1 La is now 3.65 Å away and 1 Sc is now 2.50 Å away), and lies 0.7 Å off the site, and one O atom has moved 1.0 Å towards the defect's site. At a charge of +3, it has 2 O at 1.37 to 1.63 Å, 1 Sc at 2.03 Å and 1 La at 2.36 Å, where O had 2 Sc at 2.10 Å and 3 La at 2.42 to 2.89 Å (of which 2 La are now 3.16 to 4.18 Å away and 1 Sc is now 3.24 Å away), and lies 1.4 Å off the site.", "At a charge of +3, HSE06 leaves a force of 1.5 eV/Å, net of any in the perfect cell, on an atom, so that state might gain up to some tenths of an eV by relaxing.", "Much of the conduction-band bottom lies on La, whose 4f levels r²SCAN misplaces, so the defect's levels are less sure than usual.", "No charge more positive than +3 was calculated, though it may reach one, so a level may be missing. Only the nearest neighbours are listed, so longer bonds may be left out.", "HSE06 often makes so wide a gap too narrow, by a few tenths of an eV or, in the widest, by over 2 eV, so levels may lie further from one edge or both than is given, and one just inside the true gap may be missed."]}, "run_times": {"this_property": ["Our DFT code, r²SCAN single point (20 atoms, 36 k-points): 10 s on 4 vCPUs (AMD EPYC).", "Our DFT code, HSE06 single point with band energies (20 atoms, 24 k-points, bands at 4 k-points): 71 s on 16 vCPUs (AMD EPYC).", "Our DFT code, r²SCAN single point with band energies (20 atoms, 90 k-points, bands at 4 k-points): 12 s on 4 vCPUs (AMD EPYC).", "Our DFT code, r²SCAN DFPT Γ-point phonons, permittivity and Born charges with their ground state (20 atoms, 36 k-points, further k-points of its own for the field's response): 31 s on 16 vCPUs (AMD EPYC).", "pydefect, finite-size charge corrections, 23 runs: 1 to 3 s each on 4 vCPUs, summing to 51 s.", "Its runs, timed or not, include those on the perfect crystal, and the semilocal search for the defect's structures."]}}